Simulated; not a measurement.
{"formula": "Y4InGa", "space_group": "P2_1/m", "property": "magnetic ground state among collinear orders", "method": {"name": "r²SCAN", "program": "dft", "known_error": "On metals with no moment on V to Ni or in an f shell in our tests, it told rightly whether a magnet has a net moment or is an antiferromagnet in 4 of 7, gave moments to 7 of 18 that have no magnetic order, and made weak magnets' moments several times too large. Its competing phases and elements may have used any of our builds. Put on one zero, their energies agreed within 0.13 meV per atom in nine of ten, but about one magnetic run in fifty ended in another state."}, "notes": ["The moments are spins alone, and a site's is that within a sphere whose radius is about 0.4 of its atom's shortest bond.", "A label such as Y1 counts that element's sites, in the structure's order.", "The polarisation is averaged over about 0.1 eV.", "r²SCAN can give a metal moments that are too large, or that the real one lacks, and can choose the wrong order."], "caution": "Some of these results are doubtful; see the notes after them.", "structure": {"cell": {"a": 5.731, "b": 6.874, "c": 8.65, "beta": 99.13}, "sites": [["Y", "2e", 0.1455, 0.25, 0.0547], ["Y", "2e", 0.8044, 0.25, 0.6316], ["Y", "4f", 0.335, 0.5102, 0.7411], ["In", "2e", 0.2386, 0.25, 0.4206], ["Ga", "2e", 0.6412, 0.25, 0.9591]], "relaxed_in": "r²SCAN", "starting_structure": "a calculated one from the Alexandria database"}, "values": {"magnetic_order": "ferromagnetic", "kind_of_order_is_decided_in_this_method": true, "net_moment_μB_per_formula_unit": 1.88, "magnetisation_T": 0.13, "site_moments_μB": {"Y1": 0.13, "Y2": 0.29, "Y3": 0.2, "In": -0.07, "Ga": -0.06}, "spin_polarisation_at_fermi_level_percent": 44, "list_of_orders": [{"order": "parallel spins", "energy_meV_per_magnetic_atom": 0}, {"order": "spins opposed in none of the Y2–Y2 pairs at 4.86 Å and all at 7.28 Å (0.2 μB on only 1/3 of the Y)", "energy_meV_per_magnetic_atom": 12.9}, {"order": "spins opposed in none of the Y2–Y3 pairs at 3.48 Å, half of the Y2–Y2 pairs at 4.86 Å and half at 7.28 Å (0.2 μB on only 2/3 of the Y)", "energy_meV_per_magnetic_atom": 16.3}]}, "ground_state": {"method": "r²SCAN", "program": "dft", "energy_above_hull_meV_per_atom": 45}, "notes_on_the_results": {"notes": ["By their coarse meshes of k-points, the list's energies can be several meV off.", "This is the lowest state found from 19 collinear starts. The list's distances and energies, per magnetic atom, are from rougher runs with fewer k-points, on the structure relaxed from parallel spins. With the two compared states relaxed and with the full k-points, the best other state lies 9.7 meV per magnetic atom higher. The list leaves out further states, from +18.3 up. The atoms that count as magnetic here are 3/4 of the Y."]}}